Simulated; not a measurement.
{"formula": "BaAgInF6", "space_group": "P312", "property": "elastic stiffness", "method": {"name": "r²SCAN, from the stresses under strains of about 1% with the atoms relaxed, at 0 K", "program": "dft", "known_error": "In our tests of r²SCAN on semiconductors and insulators without moments, the bulk modulus was typically 6% from the measured one (167 crystals), and the shear modulus 4%, mostly too high (57)."}, "notes": ["The constants are the independent ones, in Voigt's notation, with x along a and y in the plane of a and b.", "The first three moduli are a polycrystal's, as Hill's means of Reuss's and Voigt's bounds, and they give the sound speeds and the Debye temperature. The hydrostatic bulk modulus is a single crystal's, in the limit of zero pressure. The minimum conductivity is Cahill's estimate of what vibrations alone would carry in the same solid fully disordered, at high temperature, and isn't the crystal's.", "An elastically stable crystal can still have unstable vibrations.", "The remaining notes are on the crystal's structure and ground state.", "r²SCAN puts Cu's and Ag's filled d levels too high, so such a compound's gap is typically 1 to 2 eV too narrow, and can close."], "caution": "Some of these results are doubtful; see the notes after them.", "values": {"bulk_modulus_GPa": 50.0, "shear_modulus_GPa": 11.4, "young_modulus_GPa": 31.8, "poisson_ratio": 0.39, "elastically_stable": true, "elastic_constants_GPa": {"C11": 70.3, "C12": 56.1, "C13": 42.8, "C33": 48.8, "C44": 22.7, "C15": 4.5}, "density_g_per_cm3": 4.73, "hydrostatic_bulk_modulus_GPa": 47.5, "bulk_modulus_bounds_GPa": [47.5, 52.5], "shear_modulus_bounds_GPa": [9.1, 13.7], "universal_anisotropy_index": 2.6, "bulk_over_shear_modulus": 4.39, "young_moduli_along_x_y_z_GPa": [20.0, 20.0, 19.8], "linear_compressibilities_along_x_y_z_per_TPa": [2.4, 2.4, 16.3], "longitudinal_sound_speed_km_per_s": 3.71, "transverse_sound_speed_km_per_s": 1.55, "mean_sound_speed_km_per_s": 1.76, "debye_temperature_K": 198, "minimum_lattice_thermal_conductivity_W_per_m_K": 0.54}, "structure": {"cell": {"a": 5.957, "c": 5.416}, "sites": [["Ag", "1a", 0, 0, 0], ["Ba", "1d", "1/3", "2/3", 0.5], ["In", "1e", "2/3", "1/3", 0], ["F", "6l", 0.3793, 0.0431, 0.7828]], "relaxed_in": "r²SCAN", "starting_structure": "a calculated one from the Alexandria database"}, "ground_state": {"method": "r²SCAN", "program": "dft", "energy_above_hull_meV_per_atom": 64, "magnetic_order": "none"}, "notes_on_the_results": {"notes": ["The crystal is so anisotropic that its polycrystal's shear modulus, and what follows from that, is only a rough guide."]}, "run_times": {"this_property": ["r²SCAN relaxation in a fixed cell for the elastic constants, 4 runs (9 atoms, 150 k-points, 5 steps): 14 to 19 s each on 16 vCPUs (AMD EPYC), summing to 63 s.", "r²SCAN relaxation in a fixed cell for the elastic constants (9 atoms, 150 k-points, 3 steps): 16 s on 4 vCPUs (AMD EPYC).", "Together these used 18 vCPU-minutes."]}}